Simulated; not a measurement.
{"formula": "Rb2PaPu2S6", "space_group": "C2/m", "property": "Bader charges", "method": {"name": "r²SCAN+rVV10, with Bader's analysis of the density", "program": "our DFT code", "known_error": "In our tests on over 100 crystals, our DFT code's and VASP's mean charges of an element differed by 0.01 e in the median, and by about 0.3 e at most, in perchlorates, where our DFT code's match a calculation with all the electrons."}, "notes": ["A Bader charge is not an oxidation state: in a salt it's usually smaller, and in an alloy it also counts how the atoms share the space.", "Our own script averages the atoms' charges, and gives any maximum of the density on a bond between two like atoms of a non-metal or metalloid to those atoms.", "The values leave out spin–orbit coupling.", "The remaining notes are on the crystal's structure and ground state.", "Few compounds of Pa have been made, so a missing competing phase is likelier than usual.", "A partly filled 5f shell has several states in r²SCAN, and a calculation can end in one that is up to 0.1 eV per atom above the lowest, with another gap and another ranking of the magnetic orders.", "The ground state's moments on protactinium and plutonium are the spins alone, without the orbital moments that spin–orbit coupling brings. The real moments on protactinium and plutonium, and their order, may be quite different, or they may vanish.", "r²SCAN puts the filled 5f levels of protactinium and plutonium too high and the empty ones too low, so the real gap may be much wider than r²SCAN's.", "r²SCAN+rVV10 can choose the wrong magnetic order, or give one to a crystal that really has none."], "values": {"mean_charges_e": {"Rb": 0.82, "Pa": 2.24, "Pu": 1.82, "S": -1.26}, "mean_basin_volumes_Å3": {"Rb": 28.9, "Pa": 20.3, "Pu": 20.8, "S": 33.6}}, "structure": {"cell": {"a": 7.15, "b": 12.27, "c": 8.065, "beta": 107.34}, "sites": [["Rb", "4g", 0, 0.169, 0], ["Pa", "2c", 0, 0, 0.5], ["Pu", "4h", 0, 0.3343, 0.5], ["S", "4i", 0.259, 0, 0.31], ["S", "8j", 0.2263, 0.1641, 0.6899]], "relaxed_in": "r²SCAN+rVV10", "starting_structure": "a calculated one from the Alexandria database"}, "ground_state": {"method": "r²SCAN+rVV10", "program": "our DFT code", "energy_above_hull_meV_per_atom": 26, "magnetic_order": "antiferromagnetic"}, "notes_on_the_results": {"notes": ["The basins leave out 5% of the cell, where the density is under 0.001 electrons per bohr³."]}, "run_times": {"this_property": ["Our DFT code, r²SCAN+rVV10 single point with Bader charges (22 atoms, 72 k-points, spin-polarised): 4.4 min on 16 vCPUs (Intel Xeon)."]}}